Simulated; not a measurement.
{"formula": "Sc6Co5Ru", "space_group": "Immm", "property": "Bader charges", "method": {"name": "r²SCAN, with Bader's analysis of the density", "program": "our DFT code", "known_error": "In our tests on over 100 crystals, our DFT code's and VASP's mean charges of an element differed by 0.01 e in the median, and by about 0.3 e at most, in perchlorates, where our DFT code's match a calculation with all the electrons."}, "notes": ["Sites are numbered by element in the order of the structure's list, and are given only where an element's atoms differ by 0.05 e or more.", "A Bader charge is not an oxidation state: in a salt it's usually smaller, and in an alloy it also counts how the atoms share the space.", "Our own script averages the atoms' charges, and gives any maximum of the density on a bond between two like atoms of a non-metal or metalloid to those atoms.", "Electrons between the atoms, as in an electride, count as an atom's unless the density has a maximum there.", "The remaining notes are on the crystal's structure and ground state.", "r²SCAN puts the magnetic metals Cr, Fe and Co too low in energy beside many of their compounds, so one that has been made can seem unstable, most of all where that element is among its competing phases.", "r²SCAN can give a metal moments that are too large, or that the real one lacks, and can choose the wrong order."], "caution": "The crystal's structure or ground state is in some doubt; see the notes after the results.", "structure": {"cell": {"a": 4.441, "b": 6.33, "c": 13.337}, "sites": [["Sc", "4g", 0, 0.2496, 0], ["Sc", "8l", 0, 0.25, 0.3333], ["Co", "2b", 0, 0.5, 0.5], ["Co", "4i", 0, 0, 0.167], ["Co", "4j", 0.5, 0, 0.3328], ["Ru", "2c", 0.5, 0.5, 0]], "relaxed_in": "r²SCAN", "starting_structure": "a calculated one from the Alexandria database"}, "values": {"mean_charges_e": {"Sc": 1.43, "Co": -1.34, "Ru": -1.87}, "charges_of_unlike_sites_e": {"Co1": -1.31, "Co2": -1.41, "Co3": -1.29}, "mean_basin_volumes_Å3": {"Sc": 10.6, "Co": 19.9, "Ru": 24.1}}, "ground_state": {"method": "r²SCAN", "program": "our DFT code", "energy_above_hull_meV_per_atom": 10, "magnetic_order": "antiferromagnetic"}, "notes_on_the_results": {"notes": ["The remaining notes are on the crystal's structure and ground state.", "In its magnetic order, a distortion strains the crystal by up to 1.2% and shifts atoms by up to 0.02 Å, which is averaged out in the structure that is given."]}, "run_times": {"this_property": ["Our DFT code, r²SCAN single point with Bader charges, 2 runs (24 atoms, 240 k-points, spin-polarised): 2.2 to 5.3 min each on 16 vCPUs (AMD EPYC)."]}}